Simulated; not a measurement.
{"material": "amorphous SiO₂/largely crystalline HfO₂ with an oxide layer of 75% Sr and 25% In", "family": "dipole layers between amorphous silica and largely crystalline hafnia", "design": {"dopant": "Sr", "codopant": "In", "share": 25}, "added_cations_1e14_per_cm2": {"In": 1.81, "Sr": 5.44}, "method": "Learned potentials made this structure. NEP89 quenched the two films, and PET-MAD relaxed them, and then, with every mass set to 25 u, melted the middle of the stack at 5000 K, held it at 3200 K for 4.5 ps, cooled it to 1400 K in 9 ps and then to 100 K, and relaxed it. r²SCAN at 500 eV (PAW, Γ point, dipole correction) then relaxed it for up to 12 steps, towards 0.12 eV/Å. Atoms tagged 0 stayed where the potentials put them, and those tagged 2 moved as one body. The undoped stacks' and crystalline oxides' values were calculated beforehand in the DFT code, with the same PAW files. A threshold shift is the vacuum step of a blank, which is the same stack with a layer of HfO₂, less this stack's.", "check_against_measurements": "This method missed its check: for six elements, differences between mean shifts were 0.32 V off, where 0.25 was allowed and predicting no change gives 0.44. That supports a large change's direction, and not its size. The other quantities are unchecked. No measured shift was compared for In. Measured with Sr alone, in other stacks: the most negative of five caps of unknown dose (Kirsch et al., Applied Physics Letters, 2008), whose shifts were 0.25 to 0.6 V in size (Sivasubramani et al., VLSI Symposium 2007).", "limits": "There is no silicon channel, gate metal or fixed charge, and the layer was put at the interface by hand. The potentials have no explicit long-range electrostatics. PET-MAD's energies favour large dipoles more than r²SCAN's do, so it probably exaggerates differences between layers. The slab's free faces can set its gap. The melt's height is fixed by an assumed volume for each oxide, which the added thickness mostly repeats.", "note": "This is one small glass. Its step scatters from glass to glass by 0.6 to 1.2 V, depending on the layer, so only the mean of many is a prediction. A state's shares are as the DFT code divides it among the atoms, and another division would give other shares.", "zero_of_the_shifts": "The blank only adds HfO₂ to HfO₂, which should shift nothing, yet its vacuum step lies 0.26 ± 0.05 V from that of the stack with no layer, for an unknown cause. So the zero of these shifts is unsure by about that much, and those from the blank were mostly more negative than the measured ones.", "threshold_shift_of_all_cells_V": {"mean": -1.067, "standard_error": 0.08, "cells": 127, "mean_from_the_stack_with_no_layer": -0.805}, "r2SCAN": {"vacuum_step_hafnia_less_silica_eV": 0.451, "slab_gap_eV": 2.52, "highest_filled_state_shares": {"O": 0.91, "Si": 0.01, "Hf": 0.0, "Sr": 0.08, "In": 0.0}, "lowest_empty_state_shares": {"O": 0.67, "Si": 0.27, "Hf": 0.0, "Sr": 0.05, "In": 0.01}, "threshold_shift_V": -1.402, "largest_force_left_eV_per_angstrom": 0.11, "dopants": {"In": {"effective_coordination_number": 4.2, "oxygen_bond_angstrom": 2.111, "share_of_its_oxygens_on_Si": 0.22, "share_of_its_oxygens_on_Hf": 0.78}, "Sr": {"effective_coordination_number": 4.53, "oxygen_bond_angstrom": 2.474, "share_of_its_oxygens_on_Si": 0.47, "share_of_its_oxygens_on_Hf": 0.47}}, "Si_O_Si_bridges": 44, "oxygens_on_one_Si": 8, "O_O_bonds": 0}, "structure_from_the_learned_potentials": {"cell_angstrom": [10.5, 10.5, 29.0], "elements": "O O O O Si O O Si O O O Si O O Si O O Si O O O O O O O O O O Si O Si O Si O O Si O Si O O O O Si O Si O O Si O O Si Si Si O O Si O O O O O Si Si O Si Si O Si Si Si O O O O O O O O O O Hf Hf Hf Hf Hf O Hf O O Hf Hf O O O O O O O O Hf O O O Hf Hf O Hf O O Hf Hf O Hf O O Hf O O O O O O Hf O O Hf Hf Hf O O Hf Hf Hf O Hf O O O O O O O O O O O O O Sr O Sr Sr In Sr In O Sr O O O Sr", "tags": "01000010101100001000110010110110011101110110101010101000111111100011011021212121222121112212122222112212122111122221211112211211211122221111122111111111111111111", "positions_angstrom": [[1.927, 1.31, 7.664], [8.419, 8.409, 12.634], [3.949, 4.829, 5.893], [0.362, 1.265, 5.543], [1.901, 1.433, 6.031], [4.692, 8.739, 5.408], [7.03, 6.4, 12.03], [2.369, 4.428, 6.022], [0.711, 0.862, 12.508], [0.579, 6.617, 7.466], [0.808, 6.343, 12.098], [5.769, 5.405, 11.941], [9.398, 4.539, 7.244], [5.057, 4.369, 8.093], [8.849, 8.543, 6.088], [2.846, 0.21, 5.516], [0.664, 8.878, 11.775], [0.757, 1.27, 8.78], [10.086, 7.746, 5.367], [2.122, 8.178, 5.888], [9.122, 10.394, 11.093], [0.937, 4.416, 14.01], [7.41, 8.107, 5.455], [7.438, 3.297, 8.469], [4.468, 2.795, 14.584], [5.612, 6.641, 6.702], [4.762, 7.849, 9.456], [2.299, 7.437, 10.348], [5.364, 5.053, 6.662], [10.214, 4.02, 11.772], [5.832, 3.597, 14.697], [6.166, 9.104, 7.527], [8.04, 3.655, 6.992], [2.333, 3.789, 10.951], [0.311, 5.082, 9.56], [8.527, 7.485, 9.126], [9.86, 1.13, 7.976], [0.256, 10.413, 11.349], [5.914, 4.497, 16.065], [0.516, 2.594, 9.614], [2.357, 2.89, 5.469], [7.616, 8.479, 10.028], [7.974, 6.957, 13.239], [6.804, 4.389, 6.181], [0.79, 3.872, 10.561], [1.598, 4.3, 7.478], [4.123, 8.969, 11.688], [5.981, 8.136, 6.219], [6.526, 10.079, 11.792], [1.528, 5.65, 5.268], [4.983, 10.344, 11.32], [9.491, 1.085, 6.388], [6.618, 4.64, 9.083], [8.904, 10.156, 5.937], [3.611, 9.394, 7.714], [0.962, 7.053, 5.949], [5.75, 4.563, 13.292], [9.942, 7.403, 9.96], [7.571, 6.013, 8.967], [0.995, 0.1, 9.861], [5.995, 4.433, 10.572], [7.925, 9.354, 11.391], [3.855, 7.608, 10.799], [8.875, 8.168, 7.662], [4.966, 9.235, 8.606], [0.256, 5.11, 7.982], [4.432, 6.303, 11.62], [0.064, 5.154, 12.935], [3.306, 9.262, 6.115], [0.769, 7.476, 10.967], [5.069, 10.48, 9.63], [8.444, 2.309, 6.168], [2.485, 6.59, 23.67], [0.76, 10.329, 18.083], [2.481, 1.341, 23.673], [4.208, 0.217, 18.237], [5.982, 9.03, 23.729], [9.496, 2.736, 19.778], [4.23, 1.38, 21.719], [2.446, 0.206, 20.05], [9.483, 5.219, 22.199], [4.233, 2.634, 23.303], [0.734, 7.882, 23.3], [9.508, 4.201, 18.294], [7.732, 7.883, 23.3], [4.094, 2.926, 17.929], [0.675, 6.755, 19.657], [9.48, 0.238, 20.035], [7.732, 1.383, 21.718], [0.733, 2.632, 23.301], [0.686, 1.41, 19.551], [2.483, 9.031, 23.732], [4.462, 8.16, 17.966], [0.734, 4.104, 21.912], [0.729, 1.382, 21.717], [2.483, 3.782, 23.73], [9.482, 6.587, 23.671], [7.73, 6.633, 21.716], [7.687, 5.57, 18.055], [2.634, 9.423, 18.122], [5.981, 6.589, 23.67], [9.483, 3.778, 23.724], [2.532, 5.443, 20.114], [2.485, 10.469, 22.204], [9.364, 9.505, 17.736], [5.982, 1.34, 23.673], [5.983, 5.219, 22.2], [9.442, 4.68, 16.354], [9.426, 5.483, 20.042], [7.726, 6.937, 19.547], [4.213, 1.658, 19.647], [7.732, 9.356, 21.913], [5.983, 10.469, 22.203], [9.483, 9.027, 23.724], [5.983, 3.781, 23.727], [7.764, 1.673, 19.62], [4.231, 6.63, 21.714], [7.683, 0.268, 18.162], [6.026, 8.029, 19.907], [2.438, 2.73, 19.913], [5.968, 5.486, 19.95], [4.232, 4.104, 21.913], [4.232, 7.881, 23.301], [7.252, 7.118, 14.68], [4.137, 5.432, 18.087], [7.733, 2.634, 23.301], [5.997, 9.515, 18.42], [5.935, 4.22, 18.116], [4.233, 9.354, 21.914], [0.755, 2.885, 17.951], [2.451, 4.133, 18.504], [4.292, 6.807, 19.548], [9.484, 10.469, 22.201], [0.737, 9.355, 21.914], [2.483, 5.219, 22.2], [7.732, 4.105, 21.912], [5.978, 0.264, 20.09], [7.536, 8.209, 17.823], [5.964, 2.78, 19.67], [9.887, 8.147, 16.386], [7.149, 2.602, 14.714], [9.483, 1.337, 23.673], [0.732, 6.63, 21.716], [0.803, 5.435, 18.193], [5.91, 10.131, 16.278], [7.727, 2.91, 17.848], [1.701, 1.41, 15.08], [9.206, 5.92, 13.498], [10.277, 2.682, 15.324], [4.289, 1.196, 11.744], [3.985, 2.575, 9.794], [0.737, 9.825, 14.74], [8.605, 6.529, 16.211], [4.967, 8.007, 15.6], [7.37, 1.132, 16.132], [9.286, 0.367, 16.087], [3.766, 1.168, 16.03], [2.745, 9.228, 16.167], [2.335, 7.87, 19.363], [9.618, 7.966, 19.296], [2.507, 2.55, 13.165]]}, "structure_after_r2SCAN": {"cell_angstrom": [10.5, 10.5, 29.0], "elements": "O O O O Si O O Si O O O Si O O Si O O Si O O O O O O O O O O Si O Si O Si O O Si O Si O O O O Si O Si O O Si O O Si Si Si O O Si O O O O O Si Si O Si Si O Si Si Si O O O O O O O O O O Hf Hf Hf Hf Hf O Hf O O Hf Hf O O O O O O O O Hf O O O Hf Hf O Hf O O Hf Hf O Hf O O Hf O O O O O O Hf O O Hf Hf Hf O O Hf Hf Hf O Hf O O O O O O O O O O O O O Sr O Sr Sr In Sr In O Sr O O O Sr", "tags": "01000010101100001000110010110110011101110110101010101000111111100011011021212121222121112212122222112212122111122221211112211211211122221111122111111111111111111", "positions_angstrom": [[1.927, 1.31, 7.664], [8.334, 8.423, 12.591], [3.949, 4.829, 5.893], [0.362, 1.265, 5.543], [1.901, 1.433, 6.031], [4.692, 8.739, 5.408], [6.89, 6.456, 11.945], [2.369, 4.428, 6.022], [0.569, 0.919, 12.406], [0.579, 6.617, 7.466], [0.724, 6.346, 12.093], [5.664, 5.427, 11.888], [9.398, 4.539, 7.244], [5.057, 4.369, 8.093], [8.849, 8.543, 6.088], [2.846, 0.21, 5.516], [0.575, 8.888, 11.755], [0.757, 1.27, 8.78], [10.086, 7.746, 5.367], [2.122, 8.178, 5.888], [9.04, 10.379, 11.003], [0.738, 4.468, 14.061], [7.41, 8.107, 5.455], [7.438, 3.297, 8.469], [4.249, 2.796, 14.446], [5.612, 6.641, 6.702], [4.709, 7.84, 9.419], [2.213, 7.452, 10.317], [5.364, 5.053, 6.662], [10.165, 4.01, 11.764], [5.6, 3.61, 14.619], [6.166, 9.104, 7.527], [8.04, 3.655, 6.992], [2.292, 3.88, 10.982], [0.262, 5.075, 9.554], [8.475, 7.486, 9.118], [9.86, 1.13, 7.976], [0.167, 10.409, 11.293], [5.596, 4.544, 15.954], [0.581, 2.598, 9.615], [2.357, 2.89, 5.469], [7.536, 8.478, 9.988], [7.822, 6.983, 13.178], [6.804, 4.389, 6.181], [0.758, 3.894, 10.572], [1.598, 4.3, 7.478], [4.055, 8.969, 11.628], [5.981, 8.136, 6.219], [6.457, 10.095, 11.773], [1.528, 5.65, 5.268], [4.915, 10.35, 11.296], [9.491, 1.085, 6.388], [6.602, 4.635, 9.072], [8.904, 10.156, 5.937], [3.611, 9.394, 7.714], [0.962, 7.053, 5.949], [5.619, 4.57, 13.213], [9.879, 7.392, 9.952], [7.541, 6.012, 8.939], [0.946, 0.066, 9.823], [5.952, 4.438, 10.542], [7.843, 9.36, 11.35], [3.776, 7.612, 10.745], [8.875, 8.168, 7.662], [4.966, 9.235, 8.606], [0.256, 5.11, 7.982], [4.318, 6.288, 11.536], [-0.071, 5.18, 12.926], [3.306, 9.262, 6.115], [0.695, 7.48, 10.966], [5.064, 10.482, 9.614], [8.444, 2.309, 6.168], [2.094, 6.596, 23.528], [0.407, 10.368, 17.941], [2.09, 1.347, 23.53], [3.848, 0.231, 18.096], [5.592, 9.036, 23.586], [9.108, 2.743, 19.651], [3.839, 1.386, 21.576], [2.074, 0.226, 19.899], [9.092, 5.225, 22.056], [3.842, 2.64, 23.16], [0.343, 7.888, 23.158], [9.119, 4.221, 18.184], [7.341, 7.889, 23.158], [3.736, 2.938, 17.795], [0.298, 6.77, 19.526], [9.095, 0.235, 19.852], [7.341, 1.389, 21.575], [0.342, 2.638, 23.159], [0.308, 1.441, 19.411], [2.092, 9.037, 23.59], [4.081, 8.172, 17.856], [0.344, 4.11, 21.77], [0.338, 1.388, 21.574], [2.092, 3.788, 23.588], [9.091, 6.593, 23.528], [7.339, 6.639, 21.573], [7.31, 5.592, 17.954], [2.268, 9.448, 17.999], [5.59, 6.595, 23.528], [9.092, 3.784, 23.581], [2.148, 5.456, 19.965], [2.094, 10.475, 22.061], [9.009, 9.55, 17.68], [5.592, 1.346, 23.53], [5.592, 5.225, 22.057], [9.054, 4.715, 16.244], [9.045, 5.497, 19.908], [7.346, 6.954, 19.448], [3.83, 1.673, 19.511], [7.342, 9.362, 21.77], [5.592, 10.475, 22.06], [9.092, 9.033, 23.581], [5.592, 3.787, 23.585], [7.368, 1.688, 19.486], [3.84, 6.636, 21.571], [7.285, 0.284, 18.012], [5.646, 8.046, 19.78], [2.05, 2.752, 19.756], [5.577, 5.5, 19.81], [3.842, 4.11, 21.771], [3.842, 7.887, 23.158], [7.032, 7.139, 14.569], [3.751, 5.456, 17.939], [7.342, 2.64, 23.159], [5.62, 9.514, 18.294], [5.558, 4.227, 18.016], [3.842, 9.36, 21.771], [0.354, 2.903, 17.815], [2.067, 4.153, 18.353], [3.898, 6.812, 19.417], [9.094, 10.475, 22.058], [0.346, 9.361, 21.772], [2.092, 5.225, 22.058], [7.341, 4.111, 21.769], [5.601, 0.278, 19.946], [7.182, 8.213, 17.695], [5.575, 2.802, 19.566], [9.607, 8.18, 16.357], [6.911, 2.617, 14.638], [9.092, 1.343, 23.531], [0.341, 6.636, 21.574], [0.418, 5.456, 18.056], [5.549, 10.07, 16.114], [7.33, 2.931, 17.742], [1.391, 1.442, 15.045], [9.038, 5.929, 13.377], [9.952, 2.702, 15.293], [4.186, 1.181, 11.713], [3.945, 2.658, 9.875], [0.418, 9.843, 14.733], [8.272, 6.603, 16.204], [4.57, 7.9, 15.543], [7.018, 1.055, 15.963], [8.946, 0.363, 15.977], [3.492, 1.158, 15.902], [2.416, 9.224, 16.045], [1.948, 7.888, 19.223], [9.237, 7.986, 19.205], [2.239, 2.583, 13.172]]}, "run_times": ["melt and quench of 2 cells with the learned potential PET-MAD, 64 runs (161 atoms): 3,834 to 8,552 s each on 4 vCPUs (AMD EPYC).", "r²SCAN relaxation, 128 runs (161 atoms): 103 to 1,333 s each on 16 vCPUs (AMD EPYC, Intel Xeon).", "HSE06 single point, 4 runs (161 atoms): 414 to 574 s each on 16 vCPUs (AMD EPYC)."]}